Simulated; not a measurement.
{"series": "Gd on In's site in different crystals, at a charge of 0, as a scatterer of heat", "what_changes": "the host, in order of its own conductivity", "about": "These values are gathered from the members' own records, and the series may have further members that aren't given here. A pair of members is compared in the methods that have both. The methods disagree on it if two put it in opposite orders, each by more than any stated margin, and it's otherwise too close to tell if one is within that margin. Signs are counted likewise. A percentage is null where the mean size is within the margin. Agreement between methods doesn't show that they're right.", "quantities": [{"quantity": "the thermal resistivity that 1e20 defects per cm³ add at 300 K, in m K/kW", "methods_and_checks": ["Each value is from VASP's force constants in that method, our T-matrix for one defect, and phono3py's Boltzmann equation, with our own sum over the three lowest branches. HSE06 and PBEsol take part of their force constants from r²SCAN, so the three aren't independent. Scattering by free carriers is left out, and for dopants that give them the measured added resistivity is typically four times r²SCAN's. For other impurities r²SCAN's is typically off by a factor of 1.6, either way. Both missed our pass mark of 1.5. Defects nearly always lower the conductivity, so the tally of signs says little here."], "members": [{"member": "In2O3", "note": "It's at 24d (0.2838, 0, 0.25).", "r²SCAN": 4.62, "HSE06": 3.96, "PBEsol": 4.75}, {"member": "ordered InGaZnO4", "r²SCAN": 3.94, "HSE06": 3.91, "PBEsol": 4.02}, {"member": "InAs", "r²SCAN": 34.3, "HSE06": 32.2, "PBEsol": 42.2}, {"member": "InP", "r²SCAN": 25.2, "HSE06": 23.2, "PBEsol": 30.5}], "agreement": {"all methods": {"on_each_member's_sign": {"agree": 4, "disagree": 0}, "on_each_pair's_order": {"agree": 6, "disagree": 0}}, "HSE06 against r²SCAN": {"on_each_member's_sign": {"agree": 4, "disagree": 0}, "on_each_pair's_order": {"agree": 6, "disagree": 0}, "mean_difference": -1.2, "mean_absolute_difference_as_percent_of_the_mean_size": 7.0, "mean_absolute_difference_in_changes_between_members_as_percent_of_their_mean_size": 6.8}, "PBEsol against r²SCAN": {"on_each_member's_sign": {"agree": 4, "disagree": 0}, "on_each_pair's_order": {"agree": 6, "disagree": 0}, "mean_difference": 3.35, "mean_absolute_difference_as_percent_of_the_mean_size": 19.7, "mean_absolute_difference_in_changes_between_members_as_percent_of_their_mean_size": 25.6}}}, {"quantity": "the fall in the conductivity, as a mean over directions, at 300 K with 1e20 defects per cm³, in per cent", "methods_and_checks": ["Each value is from VASP's force constants in that method, our T-matrix for one defect, and phono3py's Boltzmann equation, with our own sum over the three lowest branches. HSE06 and PBEsol take part of their force constants from r²SCAN, so the three aren't independent. Scattering by free carriers is left out, and for dopants that give them the measured added resistivity is typically four times r²SCAN's. For other impurities r²SCAN's is typically off by a factor of 1.6, either way. Both missed our pass mark of 1.5. Defects nearly always lower the conductivity, so the tally of signs says little here."], "members": [{"member": "In2O3", "note": "It's at 24d (0.2838, 0, 0.25).", "r²SCAN": 5.6, "HSE06": 4.6, "PBEsol": 5.5}, {"member": "ordered InGaZnO4", "r²SCAN": 8.8, "HSE06": 9.1, "PBEsol": 8.6}, {"member": "InAs", "r²SCAN": 46.5, "HSE06": 47.8, "PBEsol": 47.7}, {"member": "InP", "r²SCAN": 61.5, "HSE06": 61.9, "PBEsol": 61.5}], "agreement": {"margin": 1.0, "all methods": {"on_each_member's_sign": {"agree": 4, "disagree": 0}, "on_each_pair's_order": {"agree": 6, "disagree": 0}}, "HSE06 against r²SCAN": {"on_each_member's_sign": {"agree": 4, "disagree": 0}, "on_each_pair's_order": {"agree": 6, "disagree": 0}, "mean_difference": 0.25, "mean_absolute_difference_as_percent_of_the_mean_size": 2.5, "mean_absolute_difference_in_changes_between_members_as_percent_of_their_mean_size": 3.4}, "PBEsol against r²SCAN": {"on_each_member's_sign": {"agree": 4, "disagree": 0}, "on_each_pair's_order": {"agree": 6, "disagree": 0}, "mean_difference": 0.225, "mean_absolute_difference_as_percent_of_the_mean_size": 1.2, "mean_absolute_difference_in_changes_between_members_as_percent_of_their_mean_size": 2.1}}}, {"quantity": "the guest's mean stiffness against being moved alone, as a change in per cent from that of the atom that it replaces", "methods_and_checks": ["Each value is from VASP's force constants in that method, our T-matrix for one defect, and phono3py's Boltzmann equation, with our own sum over the three lowest branches. HSE06 and PBEsol take part of their force constants from r²SCAN, so the three aren't independent. Scattering by free carriers is left out, and for dopants that give them the measured added resistivity is typically four times r²SCAN's. For other impurities r²SCAN's is typically off by a factor of 1.6, either way. Both missed our pass mark of 1.5."], "members": [{"member": "In2O3", "note": "It's at 24d (0.2838, 0, 0.25).", "r²SCAN": 5.0, "HSE06": 5.0, "PBEsol": 7.0}, {"member": "ordered InGaZnO4", "r²SCAN": -8.0, "HSE06": -8.0, "PBEsol": -6.0}, {"member": "InAs", "r²SCAN": 13.0, "HSE06": 10.0, "PBEsol": 12.0}, {"member": "InP", "r²SCAN": 10.0, "HSE06": 8.0, "PBEsol": 10.0}], "agreement": {"margin": 2.0, "all methods": {"on_each_member's_sign": {"agree": 4, "disagree": 0}, "on_each_pair's_order": {"agree": 5, "disagree": 0, "too_close_to_tell": 1}}, "HSE06 against r²SCAN": {"on_each_member's_sign": {"agree": 4, "disagree": 0}, "on_each_pair's_order": {"agree": 5, "disagree": 0, "too_close_to_tell": 1}, "mean_difference": -1.25, "mean_absolute_difference_as_percent_of_the_mean_size": 13.9, "mean_absolute_difference_in_changes_between_members_as_percent_of_their_mean_size": 16.2}, "PBEsol against r²SCAN": {"on_each_member's_sign": {"agree": 4, "disagree": 0}, "on_each_pair's_order": {"agree": 5, "disagree": 0, "too_close_to_tell": 1}, "mean_difference": 0.75, "mean_absolute_difference_as_percent_of_the_mean_size": 13.9, "mean_absolute_difference_in_changes_between_members_as_percent_of_their_mean_size": 16.2}}}]}